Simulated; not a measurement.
{"formula": "La3Mg7Rh4", "space_group": "C2/m", "property": "orbital make-up of the electronic states", "method": {"name": "r²SCAN, with Löwdin's projections of the states", "program": "our DFT code", "known_error": "In our tests on 61 crystals, our DFT code and VASP agreed within 0.05 eV on a centre and 1 point on a share nine times in ten, but another choice of orbitals often changes a share by 10 to 60% of itself, and typically moves a centre by 0.1 eV, or by 0.3 for an early metal's d and 0.7 for a metal's p."}, "notes": ["Our DFT code projects the states on free atoms' orbitals, made orthogonal by Löwdin's method, and our own script averages over energy, so counts and shares are approximate.", "A shell's centre is the mean energy of the middle 80% of its filled states, over all its element's atoms, and its marks are the means around their 10% and 90% points. Its count includes its share of the bonds, so a formally empty shell has one too.", "Energies are from the Fermi level, and states are counted down to −12 eV, or −17 for La 5d. A shell may have gaps between its marks, so its centre is a mean and needn't be a level. Weight in a distant band can pull a mark far out, and the centre too.", "Densities of states are of both spins, and are converged to about 5%, except beside narrow peaks and in dips. Those at the Fermi level are averaged over about 0.1 eV, so beside a steep edge they take in its tail.", "The d shell of La is wide enough to take in part of the neighbours' states, so its weight in the filled states and at the Fermi level can be too high.", "The f shell of La is empty in the free atom, so its count is mixed in from other states, and its weight in the filled states and at the Fermi level depends much on the projection."], "caution": "Some of these results are doubtful; see the notes after them.", "structure": {"cell": {"a": 16.227, "b": 4.222, "c": 10.668, "beta": 123.79}, "sites": [["La", "2a", 0, 0, 0], ["La", "4i", 0.2991, 0, 0.2791], ["Mg", "2c", 0, 0, 0.5], ["Mg", "4i", 0.1691, 0, 0.4287], ["Mg", "4i", 0.3208, 0, 0.9937], ["Mg", "4i", 0.4851, 0, 0.7126], ["Rh", "4i", 0.1062, 0, 0.8067], ["Rh", "4i", 0.3291, 0, 0.7363]], "relaxed_in": "r²SCAN", "starting_structure": "a calculated one from the Alexandria database"}, "values": {"filled_shells": {"La 5d": {"electrons_per_atom": 2.5, "centre_eV": -2.19, "lower_mark_eV": -3.9, "upper_mark_eV": -0.4}, "La 4f": {"electrons_per_atom": 0.2, "centre_eV": -1.62, "lower_mark_eV": -2.8, "upper_mark_eV": -0.3}, "Rh 4d": {"electrons_per_atom": 8.7, "centre_eV": -2.22, "lower_mark_eV": -3.1, "upper_mark_eV": -1.4}}, "states_at_the_fermi_level_per_eV_per_atom": 0.46, "mean_states_per_eV_per_atom_in_ranges_from_the_fermi_level": {"−1.5 to 0 eV": 0.46, "−0.3 to 0 eV": 0.46, "0 to 0.3 eV": 0.49, "0 to 1.5 eV": 0.64}, "shares_at_the_fermi_level_percent": {"La 5d": 35, "Rh 4d": 19, "La 4f": 4, "the rest": 43}, "states_at_the_fermi_level_per_eV_per_atom_of_its_element": {"La 5d": 0.75, "La 4f": 0.076, "Rh 4d": 0.31}}, "ground_state": {"method": "r²SCAN", "program": "our DFT code", "energy_above_hull_meV_per_atom": 30, "magnetic_order": "none"}, "notes_on_the_results": {"notes": ["Within 1.5 eV of the Fermi level the density of states, per eV and atom and averaged over about 0.1 eV, is highest (0.78) at +1.30 eV. Within 1.5 eV of the Fermi level it is lowest (0.39) at −0.35 eV.", "The rest of the states lies in shells that aren't named, such as most elements' outer s, or in no orbital, as between the atoms. At the Fermi level it is so large that the named shells are a poor description. Most metals' empty p shells aren't projected on, so their neighbours' counts and shares take in part of that weight."]}, "run_times": {"this_property": ["Our DFT code, r²SCAN single point with density of states (14 atoms, 9×9×9 k-mesh, 17×17×17 k-mesh for the density of states): 4.7 min on 16 vCPUs (AMD EPYC)."]}}